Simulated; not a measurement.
{"formula": "KAgYBr6", "space_group": "C2", "property": "altermagnetism and spin splitting", "method": {"name": "r²SCAN+rVV10", "program": "dft", "known_error": "Its classing of a given order agreed with a second analysis for all 137 antiferromagnets in our tests, so it is as sure as the calculated order and structure."}, "notes": ["In the calculated order, spins are opposed in all of the Ag–Ag pairs at 6.96 Å and in none at 6.98 Å. The real crystal's pattern can be another.", "The remaining notes are on the crystal's structure and ground state.", "Without a U, the gap in r²SCAN+rVV10 of a compound with moments on an open d shell can be several times too narrow.", "r²SCAN+rVV10 can choose the wrong magnetic order, or give one to a crystal that really has none."], "structure": {"cell": {"a": 7.454, "b": 11.746, "c": 6.976, "beta": 94.93}, "sites": [["K", "2a", 0, 0, 0], ["Ag", "2b", 0, 0.3199, 0.5], ["Y", "2b", 0, 0.6664, 0.5], ["Br", "4c", 0.1208, 0.4802, 0.7375], ["Br", "4c", 0.1845, 0.804, 0.7602], ["Br", "4c", 0.187, 0.1655, 0.7034]], "relaxed_in": "r²SCAN+rVV10", "starting_structure": "a calculated one from the Alexandria database"}, "values": {"is_altermagnet": false, "largest_spin_moment_within_a_sphere_μB": 0.32}, "ground_state": {"method": "r²SCAN+rVV10", "program": "dft", "energy_above_hull_meV_per_atom": 53, "magnetic_order": "antiferromagnetic"}, "notes_on_the_results": {"notes": ["It isn't an altermagnet, since a translation takes one spin's atoms to the other's, which makes the two spins' bands the same at every k-point. None of the orders that were searched is one."]}}